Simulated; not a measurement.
{"material": "amorphous SiO₂/largely crystalline HfO₂ with an oxide layer of 75% Ti and 25% Pr", "family": "dipole layers between amorphous silica and largely crystalline hafnia", "design": {"dopant": "Ti", "codopant": "Pr", "share": 25}, "added_cations_1e14_per_cm2": {"Pr": 1.81, "Ti": 5.44}, "method": "Learned potentials made this structure. NEP89 quenched the two films, and PET-MAD relaxed them, and then, with every mass set to 25 u, melted the middle of the stack at 5000 K, held it at 3200 K for 4.5 ps, cooled it to 1400 K in 9 ps and then to 100 K, and relaxed it. r²SCAN in our DFT code at 500 eV (PAW, Γ point, dipole correction) then relaxed it for up to 12 steps, towards 0.12 eV/Å. Atoms tagged 0 stayed where the potentials put them, and those tagged 2 moved as one body. The undoped stacks' and crystalline oxides' values were calculated beforehand in our DFT code, with the same PAW files. A threshold shift is the vacuum step of a blank, which is the same stack with a layer of HfO₂, less this stack's. The learned potential is poor for open 4f shells, so it melted La in place of Pr, and only the DFT relaxation tells the two apart. There Pr is trivalent, with its 4f electrons held in the core, so their levels are left out of the gap.", "check_against_measurements": "This method missed its check: for six elements, differences between mean shifts were 0.32 V off, where 0.25 was allowed and predicting no change gives 0.44. That supports a large change's direction, and not its size. The other quantities are unchecked. No measured shift was compared for Pr. Measured with Ti alone, in other stacks: about +0.25 V for 1 nm of its oxide (Maeng et al., Applied Physics Letters 96, 082905, 2010).", "limits": "There is no silicon channel, gate metal or fixed charge, and the layer was put at the interface by hand. The potentials have no explicit long-range electrostatics. PET-MAD's energies favour large dipoles more than r²SCAN's do, so it probably exaggerates differences between layers. The slab's free faces can set its gap. The melt's height is fixed by an assumed volume for each oxide, which the added thickness mostly repeats.", "note": "This is one small glass. Its step scatters from glass to glass by 0.6 to 1.2 V, depending on the layer, so only the mean of many is a prediction. A state's shares are as our DFT code divides it among the atoms, and another division would give other shares.", "caution": "Some of these results are doubtful; see the notes after them.", "zero_of_the_shifts": "The blank only adds HfO₂ to HfO₂, which should shift nothing, yet its vacuum step lies 0.26 ± 0.05 V from that of the stack with no layer, for an unknown cause. So the zero of these shifts is unsure by about that much, and those from the blank were mostly more negative than the measured ones. This layer's mean shift is negative from the blank and positive from the stack with no layer, so the calculation doesn't show which way it moves a threshold.", "threshold_shift_of_all_cells_V": {"mean": -0.144, "standard_error": 0.068, "cells": 127, "mean_from_the_stack_with_no_layer": 0.122}, "r2SCAN": {"vacuum_step_hafnia_less_silica_eV": -0.132, "slab_gap_eV": 2.992, "highest_filled_state_shares": {"Si": 0.0, "O": 0.95, "Hf": 0.05, "Ti": 0.0, "Pr": 0.0}, "lowest_empty_state_shares": {"Si": 0.0, "O": 0.22, "Hf": 0.03, "Ti": 0.74, "Pr": 0.01}, "threshold_shift_V": -0.829, "largest_force_left_eV_per_angstrom": 0.115, "dopants": {"Pr": {"effective_coordination_number": 5.23, "oxygen_bond_angstrom": 2.415, "share_of_its_oxygens_on_Si": 0.45, "share_of_its_oxygens_on_Hf": 0.45}, "Ti": {"effective_coordination_number": 4.63, "oxygen_bond_angstrom": 1.902, "share_of_its_oxygens_on_Si": 0.23, "share_of_its_oxygens_on_Hf": 0.65}}, "Si_O_Si_bridges": 43, "oxygens_on_one_Si": 9, "O_O_bonds": 0}, "structure_from_the_learned_potentials": {"cell_angstrom": [10.5, 10.5, 29.0], "elements": "Si O Si O O Si Si O Si O O O O Si O Si O O O O Si O Si O O Si Si Si O O O O Si O O Si O O O Si O O O Si O Si O O O O O O O Si Si O O O O O O O Si Si Si O Si O O Si O O Hf Hf Hf Hf Hf O O O Hf Hf O Hf Hf O O O O O O Hf O O O O O O Hf Hf O Hf O O O O O O Hf O O O Hf O Hf O Hf Hf O O O O O Hf O Hf O O O O O Hf Hf O Hf Hf O O O O O O O O O Ti O Ti O O Pr Ti O O Ti O Ti Ti O O O O O O O O Pr", "tags": "11110010100100000000010111100001010100101010001010110011000111111111001122212222211122112112121211111212111212122212112122121212122112212111212211111111111111111111111", "positions_angstrom": [[7.095, 4.793, 9.092], [8.642, 2.435, 11.676], [0.097, 8.784, 14.81], [1.29, 8.882, 13.661], [0.617, 8.298, 5.772], [5.634, 7.336, 8.453], [5.528, 4.586, 11.554], [6.863, 6.361, 8.902], [8.206, 7.441, 13.434], [8.092, 10.269, 7.849], [0.619, 5.64, 5.908], [4.892, 7.739, 9.837], [3.835, 1.949, 5.282], [0.667, 4.243, 6.738], [4.625, 6.351, 7.627], [8.202, 0.136, 6.254], [4.425, 3.103, 7.523], [7.179, 9.641, 5.442], [0.771, 4.534, 8.336], [8.822, 2.155, 8.483], [4.677, 1.736, 8.362], [5.757, 4.357, 9.941], [8.435, 2.931, 7.116], [3.132, 8.034, 11.832], [6.988, 4.412, 12.267], [3.333, 7.664, 10.254], [4.601, 1.79, 11.503], [1.352, 7.004, 6.368], [7.817, 1.752, 6.131], [5.42, 7.312, 5.281], [9.778, 3.491, 6.416], [2.677, 8.844, 9.336], [3.579, 0.453, 5.925], [10.364, 10.253, 15.469], [2.006, 3.444, 6.305], [2.083, 7.616, 13.062], [9.753, 10.49, 5.774], [1.272, 7.04, 8.002], [4.012, 2.935, 17.622], [5.799, 8.831, 5.847], [3.746, 5.937, 17.919], [2.869, 7.014, 5.82], [0.192, 8.749, 10.395], [7.788, 0.97, 8.897], [6.238, 1.427, 8.686], [0.658, 9.84, 6.27], [8.349, 4.499, 10.056], [2.009, 0.063, 5.715], [0.047, 6.049, 10.206], [0.725, 9.852, 7.879], [8.027, 0.363, 10.37], [6.16, 1.387, 11.771], [3.978, 0.544, 7.503], [3.627, 3.347, 6.128], [10.187, 6.145, 11.759], [9.155, 8.527, 14.125], [5.976, 8.555, 7.44], [4.214, 4.76, 5.529], [7.401, 4.099, 7.639], [0.994, 6.472, 12.649], [8.909, 7.061, 12.02], [4.11, 1.737, 9.921], [8.415, 3.998, 11.608], [1.22, 5.867, 9.166], [7.764, 1.079, 11.815], [4.883, 5.898, 12.224], [1.084, 9.034, 9.201], [9.728, 4.665, 12.287], [4.566, 9.791, 5.364], [4.319, 6.324, 6.024], [3.717, 0.913, 12.527], [2.638, 6.195, 9.918], [6.815, 4.36, 22.188], [9.402, 2.607, 23.286], [4.152, 9.61, 23.279], [5.043, 6.005, 19.518], [9.404, 9.607, 23.284], [8.255, 0.861, 23.712], [5.406, 6.108, 21.703], [2.684, 6.109, 21.899], [1.568, 4.36, 22.19], [7.917, 4.303, 18.626], [1.436, 4.315, 20.0], [0.188, 2.638, 19.539], [9.401, 6.106, 23.286], [5.446, 4.363, 23.663], [8.85, 9.399, 19.029], [5.45, 6.646, 14.913], [0.195, 7.862, 23.652], [1.208, 7.861, 19.916], [7.899, 0.858, 16.369], [1.568, 7.861, 22.182], [1.596, 9.514, 17.85], [8.254, 4.36, 23.714], [1.246, 2.868, 17.813], [0.195, 4.356, 23.66], [8.468, 4.803, 16.719], [10.344, 2.297, 15.38], [2.564, 7.692, 18.015], [0.987, 1.127, 16.542], [4.059, 0.826, 19.502], [6.817, 7.855, 22.184], [4.048, 8.513, 16.868], [2.681, 2.612, 21.902], [6.634, 0.792, 20.035], [2.557, 0.766, 15.365], [7.072, 7.854, 16.393], [0.157, 2.602, 21.704], [5.07, 2.551, 19.457], [7.936, 6.106, 21.892], [6.489, 7.812, 20.04], [5.402, 2.618, 21.703], [6.818, 0.86, 22.184], [2.681, 9.611, 21.891], [0.367, 9.757, 19.401], [5.444, 0.862, 23.651], [7.98, 0.704, 18.377], [5.096, 9.699, 19.648], [8.255, 7.853, 23.712], [10.164, 0.799, 18.14], [7.93, 2.612, 21.898], [3.005, 7.864, 23.709], [9.488, 4.428, 19.83], [4.152, 2.612, 23.289], [9.073, 6.629, 18.69], [1.566, 0.86, 22.185], [6.738, 7.964, 13.034], [3.005, 0.858, 23.71], [6.536, 5.975, 18.06], [0.154, 9.611, 21.698], [5.446, 7.86, 23.655], [7.598, 7.88, 18.376], [6.238, 2.29, 15.926], [3.004, 4.363, 23.72], [4.153, 6.111, 23.288], [0.223, 5.998, 19.611], [5.404, 9.606, 21.696], [6.564, 2.583, 17.974], [4.676, 9.199, 14.255], [6.513, 4.376, 20.068], [0.16, 6.105, 21.705], [1.202, 0.919, 20.135], [0.195, 0.855, 23.658], [7.928, 9.607, 21.902], [8.322, 0.427, 13.175], [7.012, 5.854, 15.95], [6.335, 9.654, 18.019], [5.493, 9.024, 16.067], [4.485, 3.388, 11.969], [8.705, 2.421, 19.087], [0.139, 5.279, 15.79], [5.002, 7.508, 13.426], [0.474, 7.541, 15.765], [1.228, 6.054, 17.885], [8.873, 1.272, 14.799], [8.176, 6.168, 14.49], [4.018, 0.626, 14.386], [2.802, 4.183, 17.921], [3.944, 7.95, 19.517], [2.348, 4.484, 16.052], [4.012, 4.263, 19.733], [7.688, 2.587, 14.601], [3.098, 6.878, 14.051], [4.698, 2.355, 14.583], [5.947, 4.364, 15.821], [5.353, 0.382, 15.88], [3.996, 4.619, 14.514]]}, "structure_after_r2SCAN": {"cell_angstrom": [10.5, 10.5, 29.0], "elements": "Si O Si O O Si Si O Si O O O O Si O Si O O O O Si O Si O O Si Si Si O O O O Si O O Si O O O Si O O O Si O Si O O O O O O O Si Si O O O O O O O Si Si Si O Si O O Si O O Hf Hf Hf Hf Hf O O O Hf Hf O Hf Hf O O O O O O Hf O O O O O O Hf Hf O Hf O O O O O O Hf O O O Hf O Hf O Hf Hf O O O O O Hf O Hf O O O O O Hf Hf O Hf Hf O O O O O O O O O Ti O Ti O O Pr Ti O O Ti O Ti Ti O O O O O O O O Pr", "tags": "11110010100100000000010111100001010100101010001010110011000111111111001122212222211122112112121211111212111212122212112122121212122112212111212211111111111111111111111", "positions_angstrom": [[7.046, 4.781, 9.08], [8.481, 2.426, 11.767], [0.003, 8.831, 14.732], [1.162, 8.975, 13.552], [0.617, 8.298, 5.772], [5.634, 7.336, 8.453], [5.381, 4.594, 11.459], [6.863, 6.361, 8.902], [8.042, 7.412, 13.339], [8.092, 10.269, 7.849], [0.619, 5.64, 5.908], [4.882, 7.728, 9.835], [3.835, 1.949, 5.282], [0.667, 4.243, 6.738], [4.625, 6.351, 7.627], [8.202, 0.136, 6.254], [4.425, 3.103, 7.523], [7.179, 9.641, 5.442], [0.771, 4.534, 8.336], [8.822, 2.155, 8.483], [4.677, 1.736, 8.362], [5.666, 4.358, 9.858], [8.435, 2.931, 7.116], [3.018, 8.083, 11.749], [6.821, 4.45, 12.21], [3.311, 7.649, 10.208], [4.46, 1.79, 11.444], [1.352, 7.004, 6.368], [7.817, 1.752, 6.131], [5.42, 7.312, 5.281], [9.778, 3.491, 6.416], [2.71, 8.812, 9.234], [3.579, 0.453, 5.925], [10.081, 10.26, 15.351], [2.006, 3.444, 6.305], [1.92, 7.686, 12.956], [9.753, 10.49, 5.774], [1.272, 7.04, 8.002], [3.636, 2.959, 17.295], [5.799, 8.831, 5.847], [3.357, 5.987, 17.535], [2.869, 7.014, 5.82], [0.263, 8.601, 10.34], [7.788, 0.97, 8.897], [6.238, 1.427, 8.686], [0.658, 9.84, 6.27], [8.262, 4.429, 10.068], [2.009, 0.063, 5.715], [-0.041, 5.972, 10.174], [0.725, 9.852, 7.879], [7.984, 0.372, 10.37], [6.01, 1.364, 11.704], [3.978, 0.544, 7.503], [3.627, 3.347, 6.128], [10.023, 6.153, 11.7], [9.122, 8.348, 14.062], [5.976, 8.555, 7.44], [4.214, 4.76, 5.529], [7.401, 4.099, 7.639], [0.807, 6.553, 12.589], [8.706, 7.035, 11.894], [4.033, 1.75, 9.858], [8.269, 3.987, 11.638], [1.176, 5.86, 9.179], [7.608, 1.053, 11.806], [4.684, 5.916, 12.05], [1.11, 8.946, 9.13], [9.578, 4.689, 12.304], [4.566, 9.791, 5.364], [4.319, 6.324, 6.024], [3.494, 0.895, 12.354], [2.593, 6.184, 9.918], [6.234, 4.394, 21.956], [8.822, 2.64, 23.054], [3.572, 9.643, 23.047], [4.537, 6.062, 19.227], [8.824, 9.64, 23.052], [7.675, 0.894, 23.48], [4.825, 6.141, 21.471], [2.104, 6.142, 21.666], [0.988, 4.394, 21.958], [7.346, 4.171, 18.39], [0.858, 4.353, 19.871], [-0.289, 2.698, 19.335], [8.821, 6.139, 23.053], [4.866, 4.396, 23.43], [8.346, 9.498, 18.916], [5.231, 6.604, 14.69], [-0.385, 7.895, 23.42], [0.724, 7.912, 19.667], [7.488, 0.842, 16.202], [0.988, 7.894, 21.95], [1.198, 9.644, 17.661], [7.674, 4.394, 23.482], [0.89, 2.903, 17.651], [-0.385, 4.389, 23.428], [8.092, 4.769, 16.577], [9.992, 2.304, 15.291], [2.042, 7.728, 17.581], [0.679, 1.132, 16.459], [3.533, 0.842, 19.199], [6.237, 7.888, 21.952], [3.618, 8.532, 16.559], [2.101, 2.645, 21.67], [6.062, 0.83, 19.813], [2.187, 0.769, 15.178], [6.708, 7.893, 16.206], [-0.423, 2.636, 21.472], [4.536, 2.558, 19.216], [7.356, 6.139, 21.66], [5.981, 7.825, 19.808], [4.822, 2.651, 21.471], [6.238, 0.893, 21.952], [2.101, 9.644, 21.659], [-0.123, 9.794, 19.19], [4.864, 0.895, 23.419], [7.504, 0.735, 18.217], [4.566, 9.707, 19.404], [7.675, 7.886, 23.48], [9.696, 0.857, 17.923], [7.35, 2.645, 21.665], [2.425, 7.897, 23.477], [8.958, 4.549, 19.404], [3.572, 2.645, 23.056], [8.854, 6.957, 18.277], [0.986, 0.893, 21.952], [6.594, 7.999, 12.955], [2.424, 0.892, 23.478], [6.178, 6.001, 17.86], [-0.426, 9.644, 21.466], [4.865, 7.894, 23.423], [7.186, 7.936, 18.196], [5.854, 2.295, 15.701], [2.424, 4.396, 23.487], [3.573, 6.144, 23.056], [-0.242, 6.068, 19.37], [4.824, 9.639, 21.464], [6.117, 2.529, 17.764], [4.452, 9.22, 14.053], [5.952, 4.375, 19.82], [-0.42, 6.138, 21.473], [0.695, 0.96, 19.913], [-0.385, 0.888, 23.426], [7.348, 9.64, 21.67], [8.108, 0.309, 13.132], [6.677, 5.868, 15.814], [5.871, 9.662, 17.81], [5.134, 9.063, 15.911], [4.348, 3.396, 11.88], [8.212, 2.387, 19.056], [-0.284, 5.352, 15.672], [4.828, 7.552, 13.242], [0.567, 7.68, 15.755], [0.853, 5.932, 17.686], [8.561, 1.283, 14.723], [7.958, 6.147, 14.395], [3.664, 0.638, 14.233], [2.413, 4.225, 17.561], [3.446, 7.97, 19.175], [1.908, 4.489, 15.705], [3.468, 4.311, 19.394], [7.34, 2.561, 14.415], [2.932, 6.93, 13.924], [4.319, 2.38, 14.389], [5.61, 4.368, 15.665], [4.945, 0.419, 15.712], [3.709, 4.69, 14.326]]}, "notes_on_the_results": {"known_limit": "Where our DFT code holds a lanthanide's 4f shell in the core, it uses pslibrary's PAW files with an added f projector. That projector was set by agreement with VASP, so a repeat in VASP isn't wholly independent. "}, "run_times": ["melt and quench of 2 cells with the learned potential PET-MAD, 64 runs (167 atoms): 2,218 to 6,392 s each on 4 vCPUs (AMD EPYC, Intel Xeon).", "r²SCAN relaxation in our DFT code, 128 runs (167 atoms): 130 to 1,013 s each on 16 vCPUs (AMD EPYC, Intel Xeon).", "HSE06 single point in our DFT code, 4 runs (167 atoms): 500 to 757 s each on 16 vCPUs (AMD EPYC)."]}